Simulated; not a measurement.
{"title": "Selective deposition: Ru(EtCp)₂ [bis(ethylcyclopentadienyl)ruthenium] on a layer of the inhibitor benzaldehyde on bare Ru(0001)", "layer": {"each_molecule_binds_by": "benzaldehyde → C₇H₅O* + ½ H₂", "molecules_in_the_full_cell": 4, "molecules_per_nm2": 2.5, "note": "The layer is taken as given here, whether or not it would form and last at a process's temperature."}, "notation": "A star marks what is bound to the surface, and an inhibitor's group is written as its formula in square brackets.", "series": [{"series": "Selective deposition: Ru(EtCp)₂ [bis(ethylcyclopentadienyl)ruthenium] on a layer of benzaldehyde on each surface", "what_changes": "the surface"}, {"series": "Selective deposition: each precursor on a layer of benzaldehyde on bare Ru(0001)", "what_changes": "the precursor"}, {"series": "Selective deposition: Ru(EtCp)₂ [bis(ethylcyclopentadienyl)ruthenium] on a layer of each inhibitor on bare Ru(0001)", "what_changes": "the inhibitor"}], "method": {"slab": "The slab was cut from the bulk crystal, with 4 atomic layers. The lowest 2 are held at the bulk's places. Its pattern was then repeated in a wider cell. Learned potentials proposed the layer's packing. For this record DFT relaxed all but the 50 held atoms of the slab's 152 (Ru₁₀₀C₂₈H₂₀O₄), in a periodic cell of 13.49 by 13.49 Å at 120° (1.57 nm²) that is 27.5 Å high. Those atoms and that height are the full layer's.", "dft": "Plane-wave PAW DFT, with a cutoff of 540 eV (around which the plane waves fade out), a 2×2 mesh of k-points shifted from Γ by 0.5 and 0.5 of a step, Gaussian smearing of 0.2 eV and a dipole correction. Each gas is one molecule in a box, at the same cutoff. Structures were converged on r²SCAN+rVV10's own forces, to 0.05 eV/Å, or at worst 0.1, unless a doubt says otherwise, by our optimiser, in which a learned potential only chooses the next point. Each energy is then a single point with a search for lower electronic states, magnetic ones included. The values in optB88-vdW and rev-vdW-DF2 are such single points on r²SCAN+rVV10's structures, and not those methods' own minima or saddles.", "search": "The structures were proposed by the potential PET-MAD (PET-MAD-S 1.6, learned from r²SCAN without spin), with D3(BJ) added. For binding, the whole precursor was dropped on the layer from up to 30 starts, and the lowest were briefly annealed with the layer. A reaction's own start counts as bound too, unless the potential's way in to it has a hump that would hinder it. A lower start behind such a hump is noted, or listed as a reaction if it binds by over 1.8 eV. Each search's energies count from the lowest, in DFT, of a few forms of the layer alone, among them any lower one that it had itself made. These reactions were searched, unless a note says otherwise: the sort that is fastest on the clean face and up to two others, at the roomiest places that the layer leaves, and the likeliest of a few sorts of attack on the inhibitor. For each, the precursor was lowered into the layer from up to 30 starts, held with its bonds half made, and annealed. The lowest structures were climbed to saddles, or scanned along those bonds. Where the top was low, the precursor was also drawn back out by stages, to look for a higher point on its way in. DFT then converged the best path's top and its products, but didn't follow the path between them. A saddle has a negative curvature in DFT along the reacting bonds, and may have soft unstable motions besides. Where none was reached, the top is a structure that springs held, without the springs' energy, which can lie above or below the true saddle. Where the way in has a top too, the values are for the one whose free energy at 500 K is estimated to be higher, and each rate takes whichever is higher by its own method and temperature. A second learned potential also annealed some of the best structures, and its structure is used where DFT found that clearly lower. A lower pose or path, or another reaction altogether, may exist.", "warnings": "The optimiser's points go through the program's interface for dynamics, which can warn of a trajectory's energy whenever the search jumps to an unrelated structure. A real change of electronic state at a given structure shows against its single point, and is then listed as a doubt.", "states": "All of these are r²SCAN+rVV10's, unless a key names another method. An atom's number is its place in the cell, and a bonded neighbour is any atom within about 1.3 times the sum of the covalent radii, which at a saddle can be a mere contact. Energies count from the surface before the step, with any arriving gas far away. The dipole is the whole cell's, and is positive where its positive end is on top. The room above a site is the mean distance to the inhibitors' nearest heavy atom from points 1.5, 3 and 4.5 Å above it, each counted up to 6 Å. Positions are those of the precursor and the atoms that hold it, with the vacuum along +z.", "rates": "Rates are by transition-state theory, from each named method's energies on r²SCAN+rVV10's structures, with a value for each temperature. The spread is the range of the methods' logarithms. rev-vdW-DF2 and optB88-vdW are close kin, so their agreement shows little. Gases are ideal, with their translation, rigid rotation, symmetry number and spin. Estimated vibrations come from a rule of ours, which turns a gas's rigid motions into soft vibrations and is fitted to calculated ones, so their prefactors are only typical ones. On 919 calculated states, most of them outside that fit, it misses the free energy's thermal part by 12% on average (about 13-fold in a rate at 280 °C), and by far more with bulky ligands, so it's shifted to match a like calculated state where there is one. For a bulky precursor that is bonded or reacting on an insulator's layer, that shift instead comes from fits of ours to how tightly its structure is held, made on about 4,000 calculated states. With each face left out in turn, they miss those states' thermal part by 5% on average (about threefold in a rate at 250 °C). They're less sure in the most crowded states, and at a top that is no saddle. On a conductor's layer the same fits are used, and are less sure, since they were made on insulators. They're corrected there by half of their mean miss on the clean face, for that precursor or else for others. Every site is taken to cover 0.2 nm², to match the calculated one, to ignore its neighbours and to trap each molecule that strikes it while it's empty. Desorption follows from that by detailed balance. “At once” marks a constant over kT/h, about 10¹³ s⁻¹, where this theory fails and no spread is given. A reaction's rate is how fast an unreacted site is converted for good, if that were its only reaction. A product can fall back until its by-product leaves, or until a further step uses it up, which is assumed to take a second. Only the time that a site spends unreacted is counted, so a rate can exceed that step's. An H atom that splits off an arriving molecule on a metal is assumed not to return. The rate includes the wait for a molecule, so it can't exceed the collisions, and methods that all reach that limit may still differ on the barrier. Tunnelling, other conformers and a weakly bound molecule's free gliding are left out, so the spread isn't the whole error. These are single steps on an ideal face, and not rates of growth."}, "known_errors": ["This method's transition states missed our check against measurements: r²SCAN+rVV10 put 18 of 19, mostly of small molecules on silicon and metals, lower against the gas than experiments do, and was off by 0.38 eV on average (76% of their mean size, or 3.7 decades in a rate at 250 °C), and rev-vdW-DF2 by 0.30 eV (59%). A second check judged r²SCAN+rVV10's mean errors by pass marks that we fixed beforehand. Its measurements are mostly of small molecules, and its desorptions mostly of weakly bound ones, near 200 K. The 55 free-energy barriers to desorption from metals were 22% off, mostly too high, which passes, but is no better than guessing one value for all (rev-vdW-DF2 was 30% off, mostly too low, and misses). Without Au and Ag r²SCAN+rVV10's error is 32%, which would miss. The 31 on bare oxides and graphite were 18% off, which passes (rev-vdW-DF2 was 29% off, and misses). The 20 prefactors of desorption were 1.5 decades off, mostly too high, which only just passes, but is no better than guessing one value for all. The 16 free-energy barriers to a first reaction on metals were 26% off, mostly too low, which misses (rev-vdW-DF2 was 26% off, mostly too low, and misses). The 14 free-energy barriers to a layer's decomposition on metals were 51% off, mostly too high, which misses, and is no better than guessing one value for all (rev-vdW-DF2 was 50% off, and misses). The worst was four times too high, in a perfect layer that left its fragments no free site, and 3 more layers gave no value. The 10 chances that a precursor reacts at a collision were 4.2 decades off, too high in 8, which misses, and is no better than guessing one value for all (rev-vdW-DF2 was 4.0 decades off, too high in 8, and misses). About half of those references are our estimates from the dose that saturates a face, whereas the calculation is for its best site. The 12 chances that H₂ or CH₄ reacts at a collision with a metal were 1.6 decades off, too high in 12, which passes (rev-vdW-DF2 was 1.0 decades off, too high in 10, and passes). The 43 full layers' densities were 27% off, which misses. On metals the outcome was right for 42 of 43 molecules that react on heating, and 18 of 27 that leave whole, which misses. Another 5 of its slowest cases hadn't ended. No rate was checked for a precursor of Mo, Ru or Hf, on a native oxide, or for any precursor on a layer.", "The layer is one packing in a small periodic cell, on an ideal slab, and a missing molecule repeats in every cell. A real layer has a range of gaps, and boundaries and dirt, and can spread aside to make room. A co-reactant can also change it, as by hydrolysing a silane's remaining ligands. So these numbers don't say whether a real film grows. No barrier in a layer has been checked against a measurement.", "Forty cases on layers were searched again, from another seed and with twice the effort. In r²SCAN+rVV10, 76 bound states moved by 0.06 eV on average (5% of the binding), and three were lower by 0.2 to 0.9 eV. 126 reactions' tops moved by 0.15 eV (13% of their mean distance from the gas's level): 12 were lower by 0.2 to 1.3 eV, and 14 higher by 0.2 to 1.0. So the fastest rate at 250 °C moved over a hundredfold on 17 of 75 faces. Both searches share their potentials and their rules for sites, and can miss the same path.", "Outside the rates, energies are electronic ones, extrapolated to no smearing, with no zero-point, thermal or entropy terms and no spin–orbit coupling. They hold for this slab and coverage, and the slab's size wasn't varied for this case.", "These are calculated steps on ideal slabs, and no forecast of whether or where a film grows, even where the methods agree. A rule that we built on such steps called 22 of 50 published cases of selective deposition rightly (44%), where always saying “no selectivity” gets 25."], "on_the_full_layer": {"the_layer_alone": {"room_above_the_roomiest_site_Å": 2.3, "work_function_eV": 3.82, "dipole_e_Å": 1.12}, "binding": {"value": {"quantity": "adsorption energy of the whole precursor, which is negative where it binds", "eV": {"r²SCAN+rVV10": -1.03, "optB88-vdW": -1.2, "rev-vdW-DF2": -0.89}, "agreement": "The slab's 3 methods with dispersion agree on the sign, and span 0.31 eV, or 30% of r²SCAN+rVV10's value."}, "held_by": "no bond or hydrogen bond, going by distances", "shortest_distances_Å": {"its H to an inhibitor's O": 2.29}, "height_of_its_Ru_above_the_undisturbed_layer's_highest_heavy_atom_Å": 0.7, "bader_charge_of_the_bound_molecule_e": 0.01}, "reactions": [{"sort": "scission of one of its C–H bonds", "equation": "Ru(EtCp)₂ → C₁₄H₁₇Ru* + H*, by C–H scission", "outcome": "DFT converged a saddle, which in the learned potential leads from the whole precursor to the products.", "doubts": ["Some of these results are doubtful; see the notes after them."], "values": [{"quantity": "energy of the saddle, from the layer and the gas apart", "eV": {"r²SCAN+rVV10": 1.2, "optB88-vdW": 1.07, "rev-vdW-DF2": 1.3}, "agreement": "The slab's 3 methods with dispersion agree on the sign, and span 0.23 eV, or 19% of r²SCAN+rVV10's value."}, {"quantity": "barrier, from the bound precursor to the saddle", "eV": {"r²SCAN+rVV10": 2.23, "optB88-vdW": 2.28, "rev-vdW-DF2": 2.2}, "agreement": "The slab's 3 methods with dispersion span 0.08 eV, or 4% of r²SCAN+rVV10's value."}, {"quantity": "that top less the same reaction's on the clean face, each from its own reactants apart, in its own cell and at its own best site, which needn't be the same one", "eV": {"r²SCAN+rVV10": 4.15, "optB88-vdW": 3.48, "rev-vdW-DF2": 3.82}, "agreement": "The slab's 3 methods with dispersion agree on the sign, and span 0.67 eV, or 16% of r²SCAN+rVV10's value."}, {"quantity": "reaction energy with all the products on the surface, from the layer and the gas apart", "eV": {"r²SCAN+rVV10": 0.91, "optB88-vdW": 0.81, "rev-vdW-DF2": 1.05}, "agreement": "The slab's 3 methods with dispersion agree on the sign, and span 0.24 eV, or 26% of r²SCAN+rVV10's value."}], "states": [{"state": "the reaction's top", "energy_eV": 1.2, "lengths_Å": {"C159–H168": 1.69, "H168–Ru80": 1.67, "C159–Ru80": 2.21}, "height_of_its_Ru_above_the_undisturbed_layer's_highest_heavy_atom_Å": -0.9, "bonded_neighbours_Å": {"Ru80": "H168 1.67, C159 2.21, 9 Ru at 2.65 to 2.76", "C159": "C160 1.43, C158 1.45, Ru80 2.21, Ru153 2.34", "H168": "Ru80 1.67"}, "bader_charges_e": {"Ru80": 0.13, "C159": -0.25, "H168": -0.03}, "work_function_eV": 3.74, "dipole_e_Å": 1.19}, {"state": "the products on the surface", "energy_eV": 0.91, "lengths_Å": {"C159–H168": 2.4, "H168–Ru80": 1.78, "C159–Ru80": 2.16}, "height_of_its_Ru_above_the_undisturbed_layer's_highest_heavy_atom_Å": -0.9, "bonded_neighbours_Å": {"Ru80": "H168 1.78, C159 2.16, 9 Ru at 2.63 to 2.81", "C159": "C160 1.43, C158 1.45, Ru80 2.16, Ru153 2.36", "H168": "Ru80 1.78, Ru84 1.81, Ru79 1.82"}, "bader_charges_e": {"Ru80": 0.22, "C159": -0.26, "H168": -0.19}, "work_function_eV": 3.8, "dipole_e_Å": 1.14}], "positions_Å": {"the reaction's top": "Ru80 1.34 0.75 12.46; Ru153 1.70 1.33 16.84; C154 0.93 -0.68 16.60; C155 -0.15 0.26 16.57; C156 -1.37 0.30 17.43; C157 -1.21 -0.31 18.82; C158 0.07 1.09 15.42; C159 1.21 0.61 14.67; C160 1.77 -0.42 15.48; H161 1.09 -1.45 17.34; H162 -1.72 1.34 17.51; H163 -2.17 -0.24 16.90; H164 -0.90 -1.35 18.76; H165 -2.15 -0.28 19.36; H166 -0.46 0.23 19.40; H167 -0.61 1.88 15.13; H168 2.35 1.35 13.66; H169 2.66 -0.98 15.25; C170 2.36 3.37 17.38; C171 1.38 2.92 18.31; C172 0.07 3.59 18.58; C173 0.24 4.84 19.46; C174 1.92 1.76 18.96; C175 3.22 1.51 18.42; C176 3.50 2.50 17.44; H177 2.26 4.24 16.75; H178 -0.39 3.88 17.63; H179 -0.60 2.89 19.07; H180 0.89 5.57 18.96; H181 0.69 4.59 20.42; H182 -0.73 5.31 19.65; H183 1.44 1.19 19.73; H184 3.88 0.71 18.73; H185 4.40 2.59 16.86"}, "notes_on_the_results": {"doubts": ["The search moved inhibitors by up to 1.8 Å across the face, and the energies include that. No barrier to those moves was calculated, so the layer may block more than this shows."]}}, {"sort": "an attack at the O that anchors the inhibitor, with a ligand going to the face's Ru", "equation": "[C₇H₅O]* + Ru(EtCp)₂ → EtCp* + [C₇H₅O]Ru(EtCp)*", "outcome": "Its products didn't keep their bonds as DFT relaxed them."}], "not_searched": ["The clean face's reaction Ru(EtCp)₂ → Ru(EtCp)* + EtCp* wasn't searched here."], "rates": {"celsius": [150, 250, 350], "gas_pressure_Pa": 10, "log10_collisions_with_a_site_per_second": [4.2, 4.1, 4.1], "the_whole_molecule": {"vibrations": "estimated", "entropy_of_adsorption_J_per_mol_K_at_250_C_and_1_bar": -198, "desorption": {"log10_prefactor_per_second_at_250_C": 18.2, "arrhenius_activation_energy_eV_at_250_C": {"r²SCAN+rVV10": 0.92, "rev-vdW-DF2": 0.78, "optB88-vdW": 1.09}, "log10_rate_constant_per_second": {"r²SCAN+rVV10": [7.3, 9.4, 10.8], "rev-vdW-DF2": [8.9, 10.7, 11.9], "optB88-vdW": [5.2, 7.7, 9.4], "spread": [3.7, 3.0, 2.5]}}, "log10_share_of_sites_taken_if_it_did_not_react": {"r²SCAN+rVV10": [-3.1, -5.3, -6.7], "rev-vdW-DF2": [-4.7, -6.6, -7.8], "optB88-vdW": [-1.1, -3.6, -5.3], "spread": [3.6, 3.0, 2.5]}}, "reactions": [{"equation": "Ru(EtCp)₂ → C₁₄H₁₇Ru* + H*, by C–H scission", "note": "By r²SCAN+rVV10 at 150 °C its H could return within a second, so its rate holds only if that H is carried off.", "vibrations": "estimated", "over_its_transition_state_from_the_bound_molecule": {"log10_prefactor_per_second_at_250_C": 12.6, "arrhenius_activation_energy_eV_at_250_C": {"r²SCAN+rVV10": 2.03, "rev-vdW-DF2": 1.99, "optB88-vdW": 2.07}, "log10_rate_constant_per_second": {"r²SCAN+rVV10": [-11.6, -7.0, -3.8], "rev-vdW-DF2": [-11.1, -6.6, -3.5], "optB88-vdW": [-12.1, -7.4, -4.2], "spread": [1.0, 0.8, 0.7]}}, "log10_reverse_rate_constant_per_second": {"r²SCAN+rVV10": [9.6, 10.2, 10.6], "rev-vdW-DF2": [10.0, 10.5, 10.9], "optB88-vdW": [9.9, 10.4, 10.8], "spread": [0.4, 0.3, 0.3]}, "log10_chance_that_a_colliding_molecule_reacts_before_it_leaves": {"r²SCAN+rVV10": [-18.9, -16.4, -14.6], "rev-vdW-DF2": [-20.1, -17.3, -15.5], "optB88-vdW": [-17.3, -15.1, -13.6], "spread": [2.8, 2.2, 1.9]}, "log10_rate_per_site_per_second": {"r²SCAN+rVV10": [-14.7, -12.2, -10.5], "rev-vdW-DF2": [-15.9, -13.2, -11.4], "optB88-vdW": [-13.2, -11.0, -9.5], "spread": [2.7, 2.2, 1.9]}}]}}, "on_the_layer_with_one_molecule_missing": {"the_layer_alone": {"room_above_the_roomiest_site_Å": 3.1, "work_function_eV": 4.04, "dipole_e_Å": 0.95}, "binding": {"value": {"quantity": "adsorption energy of the whole precursor, which is negative where it binds", "eV": {"r²SCAN+rVV10": -1.23, "optB88-vdW": -1.34, "rev-vdW-DF2": -1.04}, "agreement": "The slab's 3 methods with dispersion agree on the sign, and span 0.30 eV, or 24% of r²SCAN+rVV10's value."}, "held_by": "no bond or hydrogen bond, going by distances", "shortest_distances_Å": {"its H to the face's Ru": 2.86}, "height_of_its_Ru_above_the_undisturbed_layer's_highest_heavy_atom_Å": 2.9, "bader_charge_of_the_bound_molecule_e": -0.02}, "reactions": [{"sort": "scission of one of its C–H bonds", "equation": "Ru(EtCp)₂ → C₁₄H₁₇Ru* + H*, by C–H scission", "outcome": "DFT converged a saddle, which in the learned potential leads from the whole precursor to the products. On the way in between the inhibitors, the potential found no hump that lay above both its own top of the reaction and a level 1.1 eV under the gas.", "values": [{"quantity": "energy of the saddle, from the layer and the gas apart", "eV": {"r²SCAN+rVV10": -0.58, "optB88-vdW": -0.34, "rev-vdW-DF2": -0.24}, "agreement": "The slab's 3 methods with dispersion agree on the sign, and span 0.34 eV, or 59% of r²SCAN+rVV10's value."}, {"quantity": "barrier, from the bound precursor to the saddle", "eV": {"r²SCAN+rVV10": 0.65, "optB88-vdW": 1.0, "rev-vdW-DF2": 0.8}, "agreement": "The slab's 3 methods with dispersion span 0.35 eV, or 54% of r²SCAN+rVV10's value."}, {"quantity": "that top less the same reaction's on the clean face, each from its own reactants apart, in its own cell and at its own best site, which needn't be the same one", "eV": {"r²SCAN+rVV10": 2.37, "optB88-vdW": 2.06, "rev-vdW-DF2": 2.27}, "agreement": "The slab's 3 methods with dispersion agree on the sign, and span 0.31 eV, or 13% of r²SCAN+rVV10's value."}, {"quantity": "reaction energy with all the products on the surface, from the layer and the gas apart", "eV": {"r²SCAN+rVV10": -1.14, "optB88-vdW": -0.86, "rev-vdW-DF2": -0.77}, "agreement": "The slab's 3 methods with dispersion agree on the sign, and span 0.37 eV, or 32% of r²SCAN+rVV10's value."}], "states": [{"state": "the reaction's top", "energy_eV": -0.58, "lengths_Å": {"C146–H155": 1.5, "H155–Ru79": 1.67, "C146–Ru100": 2.47}, "height_of_its_Ru_above_the_undisturbed_layer's_highest_heavy_atom_Å": 1.9, "bonded_neighbours_Å": {"Ru79": "H155 1.67, C146 2.13, 9 Ru at 2.63 to 2.73", "Ru100": "C146 2.47, 9 Ru at 2.56 to 2.74", "C146": "C145 1.46, C147 1.46, Ru79 2.13, Ru140 2.30, Ru100 2.47", "H155": "Ru79 1.67"}, "bader_charges_e": {"Ru79": 0.08, "Ru100": 0.07, "C146": -0.29, "H155": 0.01}, "work_function_eV": 3.46, "dipole_e_Å": 1.43}, {"state": "the products on the surface", "energy_eV": -1.14, "lengths_Å": {"C146–H155": 2.49, "H155–Ru79": 1.72, "C146–Ru100": 2.33}, "height_of_its_Ru_above_the_undisturbed_layer's_highest_heavy_atom_Å": 1.8, "bonded_neighbours_Å": {"Ru79": "H155 1.72, C146 2.13, 9 Ru at 2.59 to 2.77", "Ru100": "C146 2.33, 9 Ru at 2.55 to 2.75", "C146": "C145 1.46, C147 1.46, Ru79 2.13, Ru140 2.30, Ru100 2.33", "H155": "Ru79 1.72, Ru78 1.81"}, "bader_charges_e": {"Ru79": 0.2, "Ru100": 0.1, "C146": -0.35, "H155": -0.2}, "work_function_eV": 3.54, "dipole_e_Å": 1.37}], "positions_Å": {"the reaction's top": "Ru79 4.04 0.72 12.44; Ru100 2.72 -1.55 12.30; Ru140 4.25 0.02 16.43; C141 3.82 -2.03 15.91; C142 2.58 -1.33 16.12; C143 1.50 -1.67 17.10; C144 1.93 -2.70 18.15; C145 2.51 -0.30 15.14; C146 3.66 -0.35 14.24; C147 4.49 -1.41 14.80; H148 4.18 -2.88 16.46; H149 1.16 -0.76 17.58; H150 0.64 -2.05 16.54; H151 2.18 -3.65 17.68; H152 1.12 -2.88 18.86; H153 2.80 -2.35 18.70; H154 1.65 0.35 15.02; H155 4.50 0.88 14.03; H156 5.47 -1.73 14.45; C157 4.57 2.04 17.23; C158 3.94 1.24 18.23; C159 2.63 1.50 18.91; C160 1.59 2.19 18.04; C161 4.83 0.15 18.51; C162 6.01 0.30 17.70; C163 5.84 1.47 16.91; H164 4.17 2.94 16.78; H165 2.24 0.55 19.29; H166 2.83 2.11 19.80; H167 1.36 1.58 17.16; H168 1.95 3.15 17.68; H169 0.67 2.35 18.59; H170 4.65 -0.64 19.22; H171 6.86 -0.36 17.70; H172 6.52 1.87 16.19"}}, {"sort": "an attack at the O that anchors the inhibitor, with a ligand going to the face's Ru", "equation": "[C₇H₅O]* + Ru(EtCp)₂ → EtCp* + [C₇H₅O]Ru(EtCp)*", "outcome": "DFT converged a saddle, which in the learned potential leads from the whole precursor to the products. On the way in between the inhibitors, the potential found no hump that lay above both its own top of the reaction and a level 1.1 eV under the gas.", "values": [{"quantity": "energy of the saddle, from the layer and the gas apart", "eV": {"r²SCAN+rVV10": 1.61, "optB88-vdW": 1.73, "rev-vdW-DF2": 1.92}, "agreement": "The slab's 3 methods with dispersion agree on the sign, and span 0.31 eV, or 19% of r²SCAN+rVV10's value."}, {"quantity": "barrier, from the bound precursor to the saddle", "eV": {"r²SCAN+rVV10": 2.84, "optB88-vdW": 3.07, "rev-vdW-DF2": 2.96}, "agreement": "The slab's 3 methods with dispersion span 0.23 eV, or 8% of r²SCAN+rVV10's value."}, {"quantity": "reaction energy with all the products on the surface, from the layer and the gas apart", "eV": {"r²SCAN+rVV10": 0.58, "optB88-vdW": 0.9, "rev-vdW-DF2": 0.95}, "agreement": "The slab's 3 methods with dispersion agree on the sign, and span 0.37 eV, or 64% of r²SCAN+rVV10's value."}], "states": [{"state": "the reaction's top", "energy_eV": 1.61, "lengths_Å": {"Ru140–O114": 2.07, "Ru140–C141": 4.42, "Ru140–C142": 4.89, "Ru140–C145": 4.32, "Ru140–C146": 3.33, "Ru140–C147": 3.37, "C141–Ru100": 2.34}, "height_of_its_Ru_above_the_undisturbed_layer's_highest_heavy_atom_Å": 2.0, "bonded_neighbours_Å": {"Ru100": "C141 2.34, 9 Ru at 2.57 to 2.74", "O114": "C115 1.26, Ru140 2.07", "Ru140": "O114 2.07, C162 2.09, C158 2.12, C163 2.13, C161 2.13, C157 2.13, C104 2.19", "C141": "H148 1.14, C142 1.45, C147 1.46, Ru100 2.34, Ru79 2.43", "C142": "C145 1.39, C141 1.45, C143 1.49", "C145": "H154 1.08, C142 1.39, C146 1.42", "C146": "H155 1.08, C147 1.40, C145 1.42", "C147": "H156 1.10, C146 1.40, C141 1.46, Ru80 2.47"}, "bader_charges_e": {"Ru100": 0.09, "O114": -1.2, "Ru140": 0.81, "C141": -0.22, "C142": -0.03, "C145": -0.06, "C146": -0.05, "C147": -0.16}, "work_function_eV": 3.46, "dipole_e_Å": 1.44}, {"state": "the products on the surface", "energy_eV": 0.58, "lengths_Å": {"Ru140–O114": 2.06, "Ru140–C141": 6.79, "Ru140–C142": 7.87, "Ru140–C145": 7.3, "Ru140–C146": 6.22, "Ru140–C147": 5.68, "C141–Ru100": 3.32}, "height_of_its_Ru_above_the_undisturbed_layer's_highest_heavy_atom_Å": 1.9, "bonded_neighbours_Å": {"Ru100": "C146 2.11, C145 2.33, 9 Ru at 2.56 to 2.73", "O114": "C115 1.27, Ru140 2.06", "Ru140": "O114 2.06, O101 2.11, C158 2.09, C163 2.10, C162 2.11, C161 2.11, C157 2.13", "C141": "H148 1.08, C147 1.44, C142 1.49, Ru79 2.17", "C142": "C145 1.47, C141 1.49, C143 1.52, Ru99 2.22", "C145": "H154 1.08, C146 1.45, C142 1.47, Ru100 2.33, Ru99 2.50", "C146": "H155 1.08, C147 1.45, C145 1.45, Ru100 2.11", "C147": "H156 1.08, C141 1.44, C146 1.45, Ru79 2.39"}, "bader_charges_e": {"Ru100": 0.14, "O114": -1.21, "Ru140": 0.87, "C141": -0.15, "C142": -0.12, "C145": -0.17, "C146": -0.14, "C147": -0.16}, "work_function_eV": 3.36, "dipole_e_Å": 1.53}]}], "not_searched": ["The clean face's reaction Ru(EtCp)₂ → Ru(EtCp)* + EtCp* wasn't searched here."], "rates": {"celsius": [150, 250, 350], "gas_pressure_Pa": 10, "log10_collisions_with_a_site_per_second": [4.2, 4.1, 4.1], "the_whole_molecule": {"vibrations": "estimated", "entropy_of_adsorption_J_per_mol_K_at_250_C_and_1_bar": -198, "desorption": {"log10_prefactor_per_second_at_250_C": 18.2, "arrhenius_activation_energy_eV_at_250_C": {"r²SCAN+rVV10": 1.12, "rev-vdW-DF2": 0.93, "optB88-vdW": 1.23}, "log10_rate_constant_per_second": {"r²SCAN+rVV10": [4.9, 7.5, 9.2], "rev-vdW-DF2": [7.2, 9.3, 10.7], "optB88-vdW": [3.6, 6.4, 8.3], "spread": [3.6, 2.9, 2.4]}}, "log10_share_of_sites_taken_if_it_did_not_react": {"r²SCAN+rVV10": [-0.8, -3.3, -5.1], "rev-vdW-DF2": [-3.0, -5.2, -6.6], "optB88-vdW": [-0.1, -2.3, -4.2], "spread": [2.9, 2.9, 2.4]}}, "reactions": [{"equation": "Ru(EtCp)₂ → C₁₄H₁₇Ru* + H*, by C–H scission", "note": "By r²SCAN+rVV10 at 150 °C its H could return within a second, so its rate holds only if that H is carried off.", "vibrations": "estimated", "over_its_transition_state_from_the_bound_molecule": {"log10_prefactor_per_second_at_250_C": 12.6, "arrhenius_activation_energy_eV_at_250_C": {"r²SCAN+rVV10": 0.45, "rev-vdW-DF2": 0.59, "optB88-vdW": 0.79}, "log10_rate_constant_per_second": {"r²SCAN+rVV10": [7.3, 8.3, 9.0], "rev-vdW-DF2": [5.6, 6.9, 7.8], "optB88-vdW": [3.1, 4.9, 6.2], "spread": [4.2, 3.4, 2.8]}}, "log10_reverse_rate_constant_per_second": {"r²SCAN+rVV10": [6.6, 7.7, 8.6], "rev-vdW-DF2": [6.9, 8.1, 8.8], "optB88-vdW": [7.0, 8.1, 8.8], "spread": [0.4, 0.4, 0.2]}, "log10_chance_that_a_colliding_molecule_reacts_before_it_leaves": {"r²SCAN+rVV10": [0.0, -0.1, -0.4], "rev-vdW-DF2": [-1.6, -2.4, -2.9], "optB88-vdW": [-0.6, -1.5, -2.1], "spread": [1.6, 2.3, 2.5]}, "log10_rate_per_site_per_second_if_it_were_the_only_reaction": {"r²SCAN+rVV10": [4.2, 4.1, 3.7], "rev-vdW-DF2": [2.5, 1.7, 1.2], "optB88-vdW": [3.0, 2.6, 2.0], "spread": [1.7, 2.4, 2.5]}}, {"equation": "[C₇H₅O]* + Ru(EtCp)₂ → EtCp* + [C₇H₅O]Ru(EtCp)*, where the inhibitor's group is in square brackets", "note": "By r²SCAN+rVV10 at 150 °C its product mostly falls back, so its rate rests on the assumed further step, and would be higher if that is quicker.", "vibrations": "estimated", "over_its_transition_state_from_the_bound_molecule": {"log10_prefactor_per_second_at_250_C": 12.7, "log10_rate_constant_per_second": {"r²SCAN+rVV10": [-19.8, -13.6, -9.3], "rev-vdW-DF2": [-21.2, -14.7, -10.3], "optB88-vdW": [-22.6, -15.8, -11.2], "spread": [2.8, 2.2, 1.9]}}, "log10_rate_per_site_per_second_if_it_were_the_only_reaction": {"r²SCAN+rVV10": [-22.1, -20.7, -19.8], "rev-vdW-DF2": [-26.3, -24.2, -22.7], "optB88-vdW": [-26.4, -23.7, -22.3], "spread": [4.3, 3.5, 2.9]}}]}}, "run_times": ["annealing of the layer with the learned potential PET-MAD and D3(BJ), 2 runs (139 to 152 atoms): 424 to 510 s each on 16 vCPUs (AMD EPYC).", "search for the precursor's poses on the layer with the learned potential PET-MAD and D3(BJ), 2 runs (172 to 185 atoms): 852 to 1,082 s each on 16 vCPUs (AMD EPYC).", "search for the precursor's reaction in the layer with the learned potential PET-MAD and D3(BJ), 4 runs (172 to 185 atoms): 1,395 to 3,301 s each on 16 vCPUs (AMD EPYC, Intel Xeon).", "r²SCAN+rVV10 relaxation of a molecule in the DFT code, with the learned potential PET-MAD choosing the steps, 2 runs (33 atoms): 48 to 336 s each on 16 vCPUs (AMD EPYC).", "r²SCAN+rVV10 single point of a molecule in the DFT code, with a search for lower electronic states (33 atoms): 36 s on 16 vCPUs (AMD EPYC).", "r²SCAN+rVV10 relaxation, with the learned potential PET-MAD choosing the steps, 15 runs (139 to 185 atoms): 73 to 1,994 s each on 16 vCPUs (AMD EPYC, Intel Xeon).", "anneals by molecular dynamics, and relaxations with a learned potential, and not DFT, 8 runs (172 to 185 atoms): 73 to 198 s each on one shared H100.", "r²SCAN+rVV10 single point, with a search for lower electronic states, 10 runs (139 to 185 atoms): 1,636 to 6,459 s each on 16 vCPUs (AMD EPYC, Intel Xeon).", "r²SCAN+rVV10 search for a saddle in the DFT code, with the learned potential PET-MAD choosing the steps, 6 runs (172 to 185 atoms): 411 to 3,790 s each on 16 vCPUs (AMD EPYC, Intel Xeon).", "rev-vdW-DF2 single point, with a search for lower electronic states, 10 runs (139 to 185 atoms): 876 to 2,637 s each on 16 vCPUs (AMD EPYC, Intel Xeon).", "optB88-vdW single point, with a search for lower electronic states, 10 runs (139 to 185 atoms): 835 to 3,164 s each on 16 vCPUs (AMD EPYC, Intel Xeon).", "rev-vdW-DF2 single point of a molecule in the DFT code, with a search for lower electronic states (33 atoms): 32 s on 16 vCPUs (AMD EPYC).", "optB88-vdW single point of a molecule in the DFT code, with a search for lower electronic states (33 atoms): 22 s on 16 vCPUs (AMD EPYC)."]}